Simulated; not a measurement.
{"formula": "LiTlCaF6", "space_group": "P4_2nm", "property": "Bader charges", "method": {"name": "r²SCAN, with Bader's analysis of the density", "program": "our DFT code", "known_error": "In our tests on over 100 crystals, our DFT code's and VASP's mean charges of an element differed by 0.01 e in the median, and by about 0.3 e at most, in perchlorates, where our DFT code's match a calculation with all the electrons."}, "notes": ["A Bader charge is not an oxidation state: in a salt it's usually smaller, and in an alloy it also counts how the atoms share the space.", "Our own script averages the atoms' charges, and gives any maximum of the density on a bond between two like atoms of a non-metal or metalloid to those atoms.", "The values leave out spin–orbit coupling.", "The remaining notes are on the crystal's structure and ground state.", "The gap of a halide in r²SCAN is typically 25 to 35% too narrow, by our tests."], "values": {"mean_charges_e": {"Li": 0.93, "Tl": 1.94, "Ca": 1.69, "F": -0.76}, "mean_basin_volumes_Å3": {"Li": 3.2, "Tl": 15.2, "Ca": 11.7, "F": 16.1}}, "structure": {"cell": {"a": 5, "c": 10.115}, "sites": [["Li", "2a", 0, 0, 0], ["Tl", "2a", 0, 0, 0.3339], ["Ca", "2a", 0, 0, 0.667], ["F", "4c", 0.1853, 0.1853, 0.1619], ["F", "4c", 0.1937, 0.1937, 0.8427], ["F", "4c", 0.2055, 0.2055, 0.4946]], "relaxed_in": "r²SCAN", "starting_structure": "a calculated one from the Alexandria database"}, "ground_state": {"method": "r²SCAN", "program": "our DFT code", "energy_above_hull_meV_per_atom": 65, "magnetic_order": "none"}, "run_times": {"this_property": ["Our DFT code, r²SCAN single point with Bader charges (18 atoms, 144 k-points): 29 s on 4 vCPUs (Intel Xeon)."]}}